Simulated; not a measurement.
{"formula": "La3CuGeSe7", "space_group": "P6_3", "property": "point defect", "of": {"defect": "V on Cu's site"}, "method": {"name": "HSE06 supercell at one k-point, with the atoms held where r²SCAN+rVV10 left them after a search in PBEsol, and corrected for its size", "program": "VASP 6.6.1, with our DFT code for the band gap and the permittivities, and pydefect 0.10.1 for the correction", "known_error": "Twelve levels of V to Ni in five semiconductors, none an oxide or halide, lay 0.2 eV too near the valence band on average and up to 0.75."}, "notes": ["Charges from +4 to −4 were calculated, in a supercell of 48 atoms whose images lie 10.7 Å apart. There, at one mean-value k-point, away from Γ, VASP relaxed 48 defect structures with PBEsol, and then, with r²SCAN+rVV10, the best at each charge that the defect held. A relaxation stops, often at its first step in the second functional, once it is predicted to gain under 4 meV more in the first or 8 meV in the second, and that gain is counted. One that runs out of steps may have up to 50 meV left. The size correction (after Kumagai and Oba) uses a static permittivity of 15.0 to 16.9 by axis.", "Only the nearest neighbours are listed, so longer bonds may be left out.", "The remaining notes are on the crystal's structure and ground state.", "r²SCAN+rVV10 puts Cu's and Ag's filled d levels too high, so such a compound's gap is typically 0.6 to 1.1 eV too narrow, and can close."], "caution": "Some of these results are doubtful; see the notes after them.", "values": {"host_band_gap_eV": 2.15, "stable_charges": null, "transition_levels": [{"charges": "+2/+1", "above_valence_band_eV": null, "below_conduction_band_eV": null}, {"charges": "+1/-3", "above_valence_band_eV": null, "below_conduction_band_eV": null}]}, "structure": {"cell": {"a": 10.718, "c": 6.154}, "sites": [["La", "6c", 0.1306, 0.3562, 0], ["Cu", "2a", 0, 0, 0.0274], ["Ge", "2b", "1/3", "2/3", 0.4147], ["Se", "2b", "1/3", "2/3", 0.7924], ["Se", "6c", 0.0926, 0.2524, 0.5165], ["Se", "6c", 0.1006, 0.5797, 0.2644]], "relaxed_in": "r²SCAN+rVV10", "starting_structure": "a measured one from the Crystallography Open Database"}, "ground_state": {"method": "r²SCAN+rVV10", "program": "our DFT code", "energy_above_hull_meV_per_atom": 0, "magnetic_order": "none"}, "notes_on_the_results": {"notes": ["VASP then ran HSE06 on seven of the defect's structures and on the perfect cell, with the atoms held. Those are the states that were stable in r²SCAN or might become so, with any other spin that lay lowest in PBEsol but that neither of the two could hold, and the hybrid hasn't tested any other charge. The valence-band top is the perfect cell's highest level, moved by r²SCAN's step from its k-point to the true top, and the gap of 2.1 eV is HSE06's by our DFT code.", "As the Fermi level rises through the gap, the defect's charge seems to go from +2 to +1, then −3. (+2/+1) isn't settled, and came out 0.44 eV above the valence-band top and 1.70 eV below the conduction-band bottom. (+1/−3) isn't settled: at a charge of 0, a further electron may well be held like the one before it, but this method can't show by how much. The charge of +1 may not be stable at all, since the state at a charge of −1 may lie lower. The charge of −3 may not be stable at all, since the state at a charge of 0 may lie lower.", "Counting from the valence-band top, the study from r²SCAN+rVV10's energies, in the same gap, has (+2/+1) at 0.57 eV; (+1/−3) unsettled at 1.75 eV. Not all of that study's levels are settled.", "At a charge of +2, with two unpaired electrons and 93% of the atoms' spin on one V, it has 6 Se at 2.56 to 2.84 Å and 1 Cu at 2.57 Å, where Cu had 3 Se at 2.37 Å, and lies 1.3 Å off the site, and one Cu atom has moved 0.8 Å away from the defect's site. At a charge of +1, with three unpaired electrons and 95% of the atoms' spin on one V, it has 1 Cu at 2.59 Å and 6 Se at 2.64 to 2.87 Å, where Cu had 3 Se at 2.37 Å, and lies 1.3 Å off the site, and one Cu atom has moved 0.8 Å away from the defect's site. At a charge of −3, with three unpaired electrons and 95% of the atoms' spin on one V, it has 1 Cu at 2.61 Å and 6 Se at 2.64 to 2.81 Å, where Cu had 3 Se at 2.37 Å, and lies 1.4 Å off the site, and one Cu atom has moved 0.9 Å away from the defect's site.", "Where V has a partly filled d or f shell, its levels are less sure, since its structures and spins come from semilocal functionals, and a hybrid too can misplace such a shell. Much of the conduction-band bottom lies on La, whose 4f levels r²SCAN+rVV10 misplaces, so the defect's levels are less sure than usual.", "These further numbers aren't settled. Another state at a charge of 0 isn't counted, since some of the charge is in a band. If it is counted, then by HSE06's own states, at +3, +2, +1, 0, −2 and −3, (+1/−3) lies 0.26 eV below the conduction-band bottom, and the metastable (+1/0) lies 0.05 eV below the conduction-band bottom. The energy of so spread an electron depends on the cell. At its one k-point, the perfect crystal's lowest empty level lies 0.19 eV above the conduction-band bottom, and the electron gains up to 0.11 eV by exchange with itself."]}, "run_times": {"this_property": ["Our DFT code, r²SCAN single point (24 atoms, 36 k-points): 44 s on 4 vCPUs (AMD EPYC).", "Our DFT code, r²SCAN single point (24 atoms, 96 k-points): 24 s on 16 vCPUs (AMD EPYC).", "Our DFT code, r²SCAN single point with band energies, 2 runs (24 atoms, 36 k-points): 26 s (bands at 18 k-points) and 40 s (bands at 38 k-points) on 16 vCPUs (AMD EPYC).", "Our DFT code, HSE06 single point with band energies (24 atoms, 36 k-points, bands at 4 k-points): 9.7 min on 32 vCPUs (AMD EPYC).", "Our DFT code, r²SCAN single point with band energies (24 atoms, 45 k-points, bands at 4 k-points): 46 s on 4 vCPUs (AMD EPYC).", "Our DFT code, r²SCAN DFPT Γ-point phonons, permittivity and Born charges with their ground state (24 atoms, 45 k-points, further k-points of its own for the field's response): 3.2 min on 16 vCPUs (AMD EPYC).", "pydefect, finite-size charge corrections, 56 runs: 2 to 3 s each on 4 vCPUs, summing to 1.9 min.", "Its runs, timed or not, include those on the perfect crystal, and the semilocal search for the defect's structures."]}}